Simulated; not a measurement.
{"formula": "CdAl2Te3Se", "space_group": "P1", "property": "orbital make-up of the electronic states", "method": {"name": "r²SCAN+rVV10, with Löwdin's projections of the states", "program": "our DFT code", "known_error": "In our tests on 61 crystals, our DFT code and VASP agreed within 0.05 eV on a centre and 1 point on a share nine times in ten, but another choice of orbitals often changes a share by 10 to 60% of itself, and typically moves a centre by 0.1 eV, or by 0.3 for an early metal's d and 0.7 for a metal's p."}, "notes": ["Our DFT code projects the states on free atoms' orbitals, made orthogonal by Löwdin's method, and our own script averages over energy, so counts and shares are approximate.", "A shell's centre is the mean energy of the middle 80% of its filled states, over all its element's atoms, and its marks are the means around their 10% and 90% points. Its count includes its share of the bonds, so a formally empty shell has one too.", "In our tests against measurement (in arXiv:1505.05245 and arXiv:2007.11150), r²SCAN put the d states of Zn and Cd 1.6 to 3.2 eV too high.", "Energies are from the valence-band top, and states are counted down to −17 eV. A shell may have gaps between its marks, so its centre is a mean and needn't be a level. Weight in a distant band can pull a mark far out, and the centre too.", "The shares of the highest filled and the lowest empty state are means over any states that are degenerate with them. Those within 0.3 eV can differ, since a flatter band nearby can outweigh that state.", "These states are calculated without spin–orbit coupling, which would split Se 4p and Te 5p.", "The remaining notes are on the crystal's structure and ground state.", "The gap in r²SCAN+rVV10 is typically 20 to 30% too narrow, by our tests.", "With spin–orbit coupling a gap in r²SCAN+rVV10 is usually too narrow, so it needn't be nearer the real one than the gap without."], "caution": "Some of these results are doubtful; see the notes after them.", "values": {"filled_shells": {"Cd 4d": {"electrons_per_atom": 10.0, "centre_eV": -8.14, "lower_mark_eV": -8.2, "upper_mark_eV": -8.1}, "Al 3p": {"electrons_per_atom": 1.8, "centre_eV": null, "lower_mark_eV": null, "upper_mark_eV": -1.3}, "Te 5s": {"electrons_per_atom": 1.7, "centre_eV": -10.58, "lower_mark_eV": -11.2, "upper_mark_eV": -6.3}, "Te 5p": {"electrons_per_atom": 4.6, "centre_eV": -1.91, "lower_mark_eV": -4.5, "upper_mark_eV": -0.3}, "Se 4p": {"electrons_per_atom": 4.7, "centre_eV": -2.54, "lower_mark_eV": -5.0, "upper_mark_eV": -0.8}}, "shares_within_0.3_eV_of_the_valence_band_top_percent": {"Te 5p": 81, "Se 4p": 9, "Al 3p": 4, "Te 5s": 2, "Cd 4d": 1, "the rest": 4}, "shares_within_0.3_eV_of_the_conduction_band_bottom_percent": {"Te 5p": 14, "Al 3p": 13, "Te 5s": 8, "Se 4p": 5, "the rest": 60}, "shares_of_the_highest_filled_state_percent": {"Te 5p": 78, "Se 4p": 15, "Al 3p": 2, "Te 5s": 1, "Cd 4d": 1, "the rest": 3}, "shares_of_the_lowest_empty_state_percent": {"Te 5p": 13, "Te 5s": 11, "Se 4p": 5, "Al 3p": 4, "the rest": 66}}, "structure": {"cell": {"a": 6.077, "b": 6.121, "c": 7.141, "alpha": 115.03, "beta": 113.87, "gamma": 91.07}, "sites": [["Cd", "1a", 0, 0, 0], ["Al", "1a", 0.5167, 0.5174, 0.9951], ["Al", "1a", 0.7508, 0.2777, 0.5139], ["Te", "1a", 0.139, 0.1337, 0.7232], ["Te", "1a", 0.3988, 0.8732, 0.2798], ["Te", "1a", 0.8944, 0.4279, 0.2789], ["Se", "1a", 0.6102, 0.6111, 0.736]], "relaxed_in": "r²SCAN+rVV10", "starting_structure": "a calculated one from the Open Quantum Materials Database"}, "ground_state": {"method": "r²SCAN+rVV10", "program": "our DFT code", "energy_above_hull_meV_per_atom": 11, "magnetic_order": "none"}, "notes_on_the_results": {"notes": ["Part of Al 3p lies far down, among the s bands, which pull its lower mark down to −11.5 eV, and can pull its centre too, which comes out at −4.72 eV, so neither is given as a value.", "The rest of the states lies in shells that aren't named, such as most elements' outer s, or in no orbital, as between the atoms. At the conduction-band bottom it is so large that the named shells are a poor description. Most metals' empty p shells aren't projected on, so their neighbours' counts and shares take in part of that weight."]}, "run_times": {"this_property": ["Our DFT code, r²SCAN+rVV10 single point with density of states (7 atoms, 5×5×5 k-mesh, 1,100-point k-mesh for the density of states): 67 s on 16 vCPUs (Intel Xeon)."]}}